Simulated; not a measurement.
{"formula": "CoRu", "space_group": "Pmma", "property": "altermagnetism and spin splitting", "method": {"name": "r²SCAN", "program": "dft", "known_error": "Its classing of a given order agreed with a second analysis for all 137 antiferromagnets in our tests, so it is as sure as the calculated order and structure."}, "notes": ["The remaining notes are on the crystal's structure and ground state.", "r²SCAN puts the magnetic metals Cr, Fe and Co too low in energy beside many of their compounds, so one that has been made can seem unstable, most of all where that element is among its competing phases.", "r²SCAN can give a metal moments that are too large, or that the real one lacks, and can choose the wrong order."], "values": {"is_altermagnet": false, "largest_spin_moment_within_a_sphere_μB": 1.68}, "structure": {"cell": {"a": 4.134, "b": 2.654, "c": 4.422}, "sites": [["Co", "2e", 0.25, 0, 0.1644], ["Ru", "2f", 0.25, 0.5, 0.6747]], "relaxed_in": "r²SCAN", "starting_structure": "an ordered model of a disordered alloy, made by putting other elements into a structure from the Materials Project or the Crystallography Open Database and relaxing it with the learned potential PET-OMat"}, "ground_state": {"method": "r²SCAN", "program": "dft", "energy_above_hull_meV_per_atom": 183, "magnetic_order": "antiferromagnetic"}, "notes_on_the_results": {"notes": ["In the calculated order, spins are parallel out to 2.65 Å, and opposed in all of the Co–Co pairs at 3.62 Å and in none at 3.66 Å. The real crystal's pattern can be another.", "It isn't an altermagnet, since a translation takes one spin's atoms to the other's, which makes the two spins' bands the same at every k-point. None of the orders that were searched is one."]}}